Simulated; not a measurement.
{"formula": "CoRh4Al5", "space_group": "P4/mmm", "property": "magnetic ground state among collinear orders", "method": {"name": "r²SCAN", "program": "dft", "known_error": "On metals of V to Ni other than oxides and halides in our tests, it told rightly whether a magnet has a net moment or is an antiferromagnet in 82 of 96, made strong magnets' net moments 14% too large on average, and gave moments to 13 of 22 that have no magnetic order. Its competing phases and elements may have used any of our builds. Put on one zero, their energies agreed within 0.13 meV per atom in nine of ten, but about one magnetic run in fifty ended in another state."}, "notes": ["The moments are spins alone, and a site's is that within a sphere whose radius is about 0.4 of its atom's shortest bond.", "The polarisation is averaged over about 0.1 eV.", "Moments that are too large can reverse the polarisation's sign, as they do in iron.", "r²SCAN puts the magnetic metals Cr, Fe and Co too low in energy beside many of their compounds, so one that has been made can seem unstable, most of all where that element is among its competing phases.", "In our tests r²SCAN made most magnetic metals' net moments too large, a few by over half. A weak moment can be several times too large, and even a large one may not be real."], "caution": "Some of these results are doubtful; see the notes after them.", "structure": {"cell": {"a": 2.959, "c": 14.687}, "sites": [["Co", "1a", 0, 0, 0], ["Rh", "2g", 0, 0, 0.1951], ["Rh", "2g", 0, 0, 0.3984], ["Al", "1d", 0.5, 0.5, 0.5], ["Al", "2h", 0.5, 0.5, 0.0915], ["Al", "2h", 0.5, 0.5, 0.2956]], "relaxed_in": "r²SCAN", "starting_structure": "a calculated one from the Alexandria database"}, "values": {"magnetic_order": "ferromagnetic", "kind_of_order_is_decided_in_this_method": false, "net_moment_μB_per_formula_unit": 0.52, "magnetisation_T": 0.047, "site_moments_μB": {"Co": 0.73}, "spin_polarisation_at_fermi_level_percent": 13, "list_of_orders": [{"order": "spins opposed in none of the Co–Co pairs at 2.96 Å and all at 14.70 Å", "energy_meV_per_magnetic_atom": 0.0}, {"order": "parallel spins", "energy_meV_per_magnetic_atom": 0}, {"order": "spins opposed in none of the Co–Co pairs at 2.96 Å and half at 14.70 Å", "energy_meV_per_magnetic_atom": 0.6}, {"order": "spins opposed in half of the Co–Co pairs at 2.96 Å and half at 14.70 Å", "energy_meV_per_magnetic_atom": 20}, {"order": "spins opposed in all of the Co–Co pairs at 2.96 Å and none at 14.70 Å", "energy_meV_per_magnetic_atom": 74}]}, "ground_state": {"method": "r²SCAN", "program": "dft", "energy_above_hull_meV_per_atom": 2}, "notes_on_the_results": {"notes": ["By their coarse meshes of k-points, the list's energies can be several meV off.", "The magnetic order is undecided, since the lowest states are too close to rank with confidence. One of them has opposed spins and no net moment, and the values are for another.", "This is the lowest state found from 11 collinear starts. The list's distances and energies, per Co, are from rougher runs with fewer k-points, on the structure relaxed from parallel spins. With the two compared states relaxed and with the full k-points, the best other state lies 0.3 meV per Co higher. The list leaves out further states, from +29 up."]}}